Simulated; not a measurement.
{"material": "amorphous SiO₂/largely crystalline HfO₂ with an oxide layer of 50% Ba and 50% Bi", "family": "dipole layers between amorphous silica and largely crystalline hafnia", "design": {"dopant": "Ba", "codopant": "Bi", "share": 50}, "added_cations_1e14_per_cm2": {"Ba": 3.63, "Bi": 3.63}, "method": "Learned potentials made this structure. NEP89 quenched the two films, and PET-MAD relaxed them, and then, with every mass set to 25 u, melted the middle of the stack at 5000 K, held it at 3200 K for 4.5 ps, cooled it to 1400 K in 9 ps and then to 100 K, and relaxed it. r²SCAN at 500 eV (PAW, Γ point, dipole correction) then relaxed it for up to 12 steps, towards 0.12 eV/Å. Atoms tagged 0 stayed where the potentials put them, and those tagged 2 moved as one body. The undoped stacks' and crystalline oxides' values were calculated beforehand in the DFT code, with the same PAW files. A threshold shift is the vacuum step of a blank, which is the same stack with a layer of HfO₂, less this stack's.", "check_against_measurements": "This method missed its check: for six elements, differences between mean shifts were 0.32 V off, where 0.25 was allowed and predicting no change gives 0.44. That supports a large change's direction, and not its size. The other quantities are unchecked. No measured shift was compared for Ba. No measured shift was compared for Bi.", "limits": "There is no silicon channel, gate metal or fixed charge, and the layer was put at the interface by hand. The potentials have no explicit long-range electrostatics. PET-MAD's energies favour large dipoles more than r²SCAN's do, so it probably exaggerates differences between layers. The slab's free faces can set its gap. The melt's height is fixed by an assumed volume for each oxide, which the added thickness mostly repeats.", "note": "This is one small glass. Its step scatters from glass to glass by 0.6 to 1.2 V, depending on the layer, so only the mean of many is a prediction. A state's shares are as the DFT code divides it among the atoms, and another division would give other shares.", "zero_of_the_shifts": "The blank only adds HfO₂ to HfO₂, which should shift nothing, yet its vacuum step lies 0.26 ± 0.05 V from that of the stack with no layer, for an unknown cause. So the zero of these shifts is unsure by about that much, and those from the blank were mostly more negative than the measured ones.", "threshold_shift_of_all_cells_V": {"mean": -1.156, "standard_error": 0.077, "cells": 127, "mean_from_the_stack_with_no_layer": -0.893}, "r2SCAN": {"vacuum_step_hafnia_less_silica_eV": -1.387, "slab_gap_eV": 3.294, "highest_filled_state_shares": {"O": 0.94, "Si": 0.0, "Hf": 0.04, "Bi": 0.01, "Ba": 0.01}, "lowest_empty_state_shares": {"O": 0.45, "Si": 0.02, "Hf": 0.0, "Bi": 0.52, "Ba": 0.01}, "threshold_shift_V": 0.38, "largest_force_left_eV_per_angstrom": 0.036, "dopants": {"Ba": {"effective_coordination_number": 5.08, "oxygen_bond_angstrom": 2.661, "share_of_its_oxygens_on_Si": 0.36, "share_of_its_oxygens_on_Hf": 0.57}, "Bi": {"effective_coordination_number": 3.38, "oxygen_bond_angstrom": 2.162, "share_of_its_oxygens_on_Si": 0.62, "share_of_its_oxygens_on_Hf": 0.38}}, "Si_O_Si_bridges": 44, "oxygens_on_one_Si": 9, "O_O_bonds": 0}, "structure_from_the_learned_potentials": {"cell_angstrom": [10.5, 10.5, 30.0], "elements": "O Si O Si O O O O O O Si O Si O O O O Si O Si O O O Si O O Si O O O O Si Si Si O O Si O Si O O O O O O O Si Si Si O Si O Si Si O Si O O O O Si O Si Si O O O O O O Si O O Hf O O Hf Hf Hf Hf O Hf O O Hf O Hf Hf Hf Hf O Hf O O O Hf O O Hf Hf O O O O O O O O O O O Hf Hf O O O O O Hf O Hf Hf O Hf Hf O O O Hf O O O O O O O Hf O O O O O O O O Bi O Bi O O Ba O O Ba O Ba Bi O Bi O O Ba", "tags": "011100111010010010100100011001100000111000110001110100000111101111111011211212222112122221111221122112222122121211212221211211122221121111121211111111111111111111", "positions_angstrom": [[3.092, 1.121, 7.744], [0.172, 9.569, 10.383], [5.35, 5.744, 10.025], [6.563, 8.763, 11.207], [2.183, 6.984, 5.952], [3.866, 6.94, 7.993], [1.77, 2.326, 9.612], [9.923, 8.53, 9.372], [4.92, 8.773, 14.277], [9.058, 6.115, 8.662], [4.465, 9.741, 13.063], [5.565, 9.463, 7.585], [1.804, 0.98, 8.709], [1.569, 3.961, 11.661], [3.583, 2.873, 5.93], [0.832, 9.074, 6.591], [9.879, 3.209, 10.328], [8.568, 6.41, 7.151], [1.553, 10.204, 9.734], [7.041, 9.083, 8.147], [3.903, 4.361, 8.227], [0.404, 8.755, 11.762], [1.005, 6.893, 8.264], [4.42, 4.039, 6.712], [9.868, 6.897, 6.262], [7.035, 7.212, 11.317], [9.215, 2.309, 14.021], [9.535, 0.22, 5.583], [8.294, 2.97, 8.212], [0.76, 1.533, 11.923], [5.049, 9.064, 11.668], [8.001, 0.454, 6.116], [0.483, 0.132, 6.318], [3.167, 1.306, 6.139], [6.786, 10.088, 5.378], [8.024, 4.979, 6.529], [2.52, 5.276, 11.734], [6.935, 5.101, 12.566], [8.449, 5.224, 13.384], [7.524, 7.674, 7.393], [7.779, 2.079, 5.937], [0.487, 0.898, 7.764], [6.876, 9.109, 9.695], [0.111, 1.78, 14.646], [7.997, 10.326, 7.645], [5.934, 3.531, 6.919], [3.774, 6.914, 6.349], [8.348, 3.146, 9.826], [0.839, 2.762, 10.866], [0.137, 6.445, 10.825], [7.532, 3.424, 6.861], [1.799, 6.421, 12.643], [3.947, 5.738, 9.1], [5.308, 9.598, 5.988], [4.627, 8.132, 5.637], [0.841, 7.464, 6.74], [4.285, 0.281, 5.571], [7.616, 1.89, 10.626], [7.468, 9.857, 11.994], [9.543, 0.217, 10.593], [8.31, 0.674, 11.501], [4.343, 5.45, 5.885], [10.296, 6.937, 9.359], [6.685, 5.667, 10.952], [7.58, 4.526, 10.232], [9.07, 9.987, 15.884], [3.9, 4.822, 12.46], [2.803, 5.801, 10.218], [8.566, 1.286, 12.975], [1.712, 0.873, 5.506], [0.306, 7.206, 12.416], [0.701, 1.908, 17.39], [3.772, 3.122, 22.616], [6.688, 8.188, 19.053], [10.439, 8.499, 20.578], [8.973, 8.368, 24.57], [0.228, 0.171, 16.49], [10.27, 3.117, 24.198], [2.358, 8.369, 23.097], [5.022, 3.117, 24.2], [6.493, 10.117, 22.808], [6.603, 1.506, 19.197], [5.016, 8.671, 20.071], [9.022, 6.616, 22.612], [9.126, 10.112, 20.415], [8.973, 1.37, 24.57], [10.27, 6.616, 24.198], [10.271, 10.116, 24.199], [7.607, 1.367, 23.094], [9.225, 3.215, 20.591], [2.556, 8.391, 20.966], [3.791, 3.033, 20.493], [6.748, 4.666, 17.154], [9.022, 10.116, 22.613], [3.724, 8.37, 24.573], [1.254, 8.39, 18.884], [8.111, 3.054, 18.832], [3.723, 4.874, 24.574], [2.357, 4.87, 23.098], [3.722, 6.763, 20.334], [10.326, 1.505, 20.502], [0.914, 4.868, 24.62], [3.723, 1.37, 24.573], [8.973, 4.869, 24.571], [1.245, 6.619, 22.809], [7.911, 8.346, 20.882], [9.024, 3.118, 22.612], [6.166, 8.366, 24.618], [2.557, 10.248, 18.899], [6.495, 3.117, 22.809], [7.75, 4.762, 20.962], [5.021, 10.116, 24.199], [1.311, 1.341, 19.188], [8.109, 2.432, 15.25], [6.166, 1.367, 24.621], [8.028, 5.474, 14.933], [1.244, 3.118, 22.811], [1.244, 10.119, 22.81], [7.608, 4.867, 23.095], [7.564, 10.13, 19.042], [2.357, 1.369, 23.098], [9.472, 6.668, 20.363], [10.416, 10.2, 18.642], [7.607, 8.368, 23.095], [3.747, 10.106, 20.535], [3.054, 4.9, 20.886], [5.811, 1.265, 17.456], [3.772, 10.119, 22.614], [5.021, 6.617, 24.198], [6.494, 6.617, 22.808], [3.773, 6.62, 22.614], [2.689, 2.824, 18.894], [9.258, 3.8, 13.327], [0.915, 8.368, 24.622], [2.793, 7.12, 18.683], [5.027, 1.138, 20.38], [6.775, 4.887, 19.166], [6.578, 8.13, 17.102], [10.488, 6.911, 18.612], [0.915, 1.367, 24.622], [7.846, 1.391, 20.975], [6.166, 4.866, 24.62], [5.477, 3.404, 19.49], [0.384, 7.869, 14.066], [10.319, 4.81, 20.432], [5.23, 3.223, 12.998], [9.349, 6.429, 12.865], [8.592, 3.973, 16.589], [4.901, 0.798, 13.354], [1.928, 0.045, 15.282], [9.235, 7.516, 16.36], [5.455, 6.317, 19.415], [2.805, 9.785, 12.974], [3.716, 2.269, 16.653], [4.852, 3.714, 14.893], [6.687, 10.442, 15.483], [2.2, 8.409, 14.885], [1.04, 8.745, 16.814], [2.073, 1.335, 13.527], [8.007, 6.567, 18.938], [2.537, 1.374, 21.018], [5.457, 6.353, 15.467]]}, "structure_after_r2SCAN": {"cell_angstrom": [10.5, 10.5, 30.0], "elements": "O Si O Si O O O O O O Si O Si O O O O Si O Si O O O Si O O Si O O O O Si Si Si O O Si O Si O O O O O O O Si Si Si O Si O Si Si O Si O O O O Si O Si Si O O O O O O Si O O Hf O O Hf Hf Hf Hf O Hf O O Hf O Hf Hf Hf Hf O Hf O O O Hf O O Hf Hf O O O O O O O O O O O Hf Hf O O O O O Hf O Hf Hf O Hf Hf O O O Hf O O O O O O O Hf O O O O O O O O Bi O Bi O O Ba O O Ba O Ba Bi O Bi O O Ba", "tags": "011100111010010010100100011001100000111000110001110100000111101111111011211212222112122221111221122112222122121211212221211211122221121111121211111111111111111111", "positions_angstrom": [[3.092, 1.121, 7.744], [0.165, 9.582, 10.382], [5.347, 5.76, 10.013], [6.542, 8.813, 11.198], [2.183, 6.984, 5.952], [3.866, 6.94, 7.993], [1.762, 2.336, 9.597], [9.919, 8.544, 9.366], [4.903, 8.853, 14.23], [9.058, 6.115, 8.662], [4.44, 9.815, 13.017], [5.565, 9.463, 7.585], [1.804, 0.98, 8.709], [1.565, 3.967, 11.657], [3.583, 2.873, 5.93], [0.832, 9.074, 6.591], [9.875, 3.239, 10.316], [8.568, 6.41, 7.151], [1.55, 10.211, 9.734], [7.041, 9.083, 8.147], [3.903, 4.361, 8.227], [0.414, 8.771, 11.755], [1.005, 6.893, 8.264], [4.42, 4.039, 6.712], [9.868, 6.897, 6.262], [6.994, 7.256, 11.311], [9.179, 2.382, 14.021], [9.535, 0.22, 5.583], [8.294, 2.97, 8.212], [0.744, 1.548, 11.898], [5.021, 9.132, 11.626], [8.001, 0.454, 6.116], [0.483, 0.132, 6.318], [3.167, 1.306, 6.139], [6.786, 10.088, 5.378], [8.024, 4.979, 6.529], [2.508, 5.289, 11.728], [6.936, 5.155, 12.549], [8.442, 5.291, 13.356], [7.524, 7.674, 7.393], [7.779, 2.079, 5.937], [0.487, 0.898, 7.764], [6.89, 9.144, 9.693], [0.09, 1.867, 14.611], [7.997, 10.326, 7.645], [5.934, 3.531, 6.919], [3.774, 6.914, 6.349], [8.342, 3.167, 9.825], [0.829, 2.782, 10.848], [0.147, 6.458, 10.812], [7.532, 3.424, 6.861], [1.794, 6.437, 12.636], [3.947, 5.738, 9.1], [5.308, 9.598, 5.988], [4.627, 8.132, 5.637], [0.841, 7.464, 6.74], [4.285, 0.281, 5.571], [7.613, 1.915, 10.623], [7.444, 9.898, 12.001], [9.531, 0.224, 10.612], [8.301, 0.707, 11.513], [4.343, 5.45, 5.885], [10.294, 6.949, 9.353], [6.683, 5.702, 10.936], [7.574, 4.551, 10.224], [9.012, 10.14, 15.833], [3.886, 4.845, 12.461], [2.8, 5.797, 10.21], [8.532, 1.348, 12.983], [1.712, 0.873, 5.506], [0.312, 7.23, 12.399], [0.618, 2.104, 17.318], [3.679, 3.374, 22.562], [6.587, 8.42, 18.992], [10.332, 8.742, 20.557], [8.879, 8.62, 24.517], [0.162, 0.352, 16.422], [10.176, 3.369, 24.145], [2.265, 8.622, 23.044], [4.928, 3.37, 24.147], [6.4, 10.37, 22.755], [6.496, 1.748, 19.152], [4.907, 8.917, 19.994], [8.928, 6.869, 22.559], [9.025, 10.359, 20.358], [8.879, 1.622, 24.517], [10.176, 6.869, 24.145], [10.177, 10.369, 24.146], [7.513, 1.62, 23.041], [9.125, 3.462, 20.546], [2.453, 8.64, 20.904], [3.69, 3.283, 20.433], [6.72, 4.877, 17.093], [8.928, 10.368, 22.56], [3.63, 8.623, 24.52], [1.159, 8.613, 18.873], [8.024, 3.277, 18.769], [3.63, 5.126, 24.521], [2.264, 5.123, 23.045], [3.638, 7.014, 20.278], [10.224, 1.758, 20.434], [0.82, 5.12, 24.567], [3.63, 1.623, 24.52], [8.88, 5.121, 24.518], [1.151, 6.872, 22.756], [7.803, 8.589, 20.83], [8.93, 3.37, 22.559], [6.073, 8.619, 24.565], [2.475, 10.487, 18.838], [6.401, 3.369, 22.756], [7.646, 5.005, 20.899], [4.927, 10.369, 24.146], [1.22, 1.569, 19.131], [8.099, 2.524, 15.266], [6.072, 1.619, 24.568], [8.025, 5.583, 14.893], [1.15, 3.37, 22.758], [1.151, 10.372, 22.757], [7.514, 5.12, 23.042], [7.472, 10.368, 18.988], [2.263, 1.621, 23.046], [9.358, 6.91, 20.336], [10.332, 10.421, 18.602], [7.513, 8.62, 23.042], [3.654, 10.355, 20.483], [2.978, 5.15, 20.836], [5.684, 1.464, 17.431], [3.679, 10.371, 22.562], [4.927, 6.869, 24.145], [6.4, 6.869, 22.755], [3.679, 6.873, 22.561], [2.581, 3.068, 18.843], [9.235, 3.862, 13.312], [0.822, 8.62, 24.569], [2.69, 7.33, 18.64], [4.924, 1.389, 20.334], [6.684, 5.134, 19.094], [6.493, 8.33, 17.044], [10.404, 7.131, 18.605], [0.822, 1.619, 24.569], [7.744, 1.636, 20.922], [6.072, 5.119, 24.567], [5.382, 3.656, 19.437], [0.379, 7.894, 14.061], [10.218, 5.051, 20.412], [5.243, 3.243, 12.916], [9.342, 6.483, 12.822], [8.565, 4.1, 16.577], [4.86, 0.88, 13.293], [1.901, 0.172, 15.254], [9.164, 7.664, 16.327], [5.366, 6.558, 19.356], [2.781, 9.862, 12.962], [3.603, 2.486, 16.614], [4.908, 3.725, 14.815], [6.595, 10.577, 15.5], [2.159, 8.531, 14.89], [0.963, 8.929, 16.785], [2.071, 1.42, 13.486], [7.918, 6.812, 18.889], [2.432, 1.619, 20.96], [5.478, 6.448, 15.316]]}, "run_times": ["melt and quench of 2 cells with the learned potential PET-MAD, 64 runs (162 atoms): 2,281 to 5,493 s each on 4 vCPUs (AMD EPYC, Intel Xeon).", "r²SCAN relaxation, 128 runs (162 atoms): 98 to 1,058 s each on 16 vCPUs (AMD EPYC, Intel Xeon).", "HSE06 single point, 4 runs (162 atoms): 398 to 1,083 s each on 16 vCPUs (AMD EPYC, Intel Xeon)."]}